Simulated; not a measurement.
{"series": "Zn adatoms on faces of Al", "what_changes": "the face", "about": "These values are gathered from the members' own records, and the series may have further members that aren't given here. A pair of members is compared in the methods that have both. The methods disagree on it if two put it in opposite orders, each by more than any stated margin, and it's otherwise too close to tell if one is within that margin. Signs are counted likewise. A percentage is null where the mean size is within the margin. Agreement between methods doesn't show that they're right.", "quantities": [{"quantity": "barrier for hopping, in the easiest direction, in eV", "methods_and_checks": ["Plane-wave PAW in the DFT code. Sites and paths were searched on a learned potential that was corrected to each member's first method, and were converged in every semilocal one, while any hybrid's values are single points. A barrier for hopping is the highest saddle on the lowest route that was found from the adatom's lowest site to a copy of it, less that site's energy. On flat faces, mostly of metals, r²SCAN+rVV10's barriers have a median error of 26% against 87 measurements, which misses our mark of 20%."], "members": [{"member": "Al(100)"}, {"member": "Al(110)", "r²SCAN+rVV10": 0.403, "PBEsol": 0.372, "RPBE": 0.279}, {"member": "Al(111)", "r²SCAN+rVV10": 0.063, "PBEsol": 0.054, "RPBE": 0.049}]}, {"quantity": "barrier for exchange with a surface atom, in eV", "methods_and_checks": ["Plane-wave PAW in the DFT code. Sites and paths were searched on a learned potential that was corrected to each member's first method, and were converged in every semilocal one, while any hybrid's values are single points. In an exchange the adatom takes a surface atom's place, and that atom becomes the adatom. On flat faces, mostly of metals, r²SCAN+rVV10's barriers have a median error of 26% against 87 measurements, which misses our mark of 20%."], "members": [{"member": "Al(100)", "r²SCAN+rVV10": 0.416, "PBEsol": 0.378, "RPBE": 0.351}, {"member": "Al(110)", "r²SCAN+rVV10": 0.461, "PBEsol": 0.403, "RPBE": 0.373}], "agreement": {"margin": 0.02, "all methods": {"on_each_member's_sign": {"agree": 2, "disagree": 0}, "on_each_pair's_order": {"agree": 1, "disagree": 0}}, "PBEsol against r²SCAN+rVV10": {"on_each_member's_sign": {"agree": 2, "disagree": 0}, "on_each_pair's_order": {"agree": 1, "disagree": 0}, "mean_difference": -0.048, "mean_absolute_difference_as_percent_of_the_mean_size": 10.9, "mean_absolute_difference_in_changes_between_members_as_percent_of_their_mean_size": 44.4}, "RPBE against r²SCAN+rVV10": {"on_each_member's_sign": {"agree": 2, "disagree": 0}, "on_each_pair's_order": {"agree": 1, "disagree": 0}, "mean_difference": -0.0765, "mean_absolute_difference_as_percent_of_the_mean_size": 17.4, "mean_absolute_difference_in_changes_between_members_as_percent_of_their_mean_size": 51.1}}}, {"quantity": "adsorption energy, in eV", "methods_and_checks": ["Plane-wave PAW in the DFT code. Sites and paths were searched on a learned potential that was corrected to each member's first method, and were converged in every semilocal one, while any hybrid's values are single points. An adsorption energy is from the clean slab and the free atom, and is negative where the atom binds. Against 26 measured adsorption energies of metal atoms, nearly all on metals, r²SCAN+rVV10's median error is 26% (0.53 eV; always guessing the measured median gives 15%), and it binds too strongly in 21. That misses our mark of 10%."], "members": [{"member": "Al(100)", "r²SCAN+rVV10": -1.445, "PBEsol": -1.432, "RPBE": -0.771}, {"member": "Al(110)", "r²SCAN+rVV10": -1.615, "PBEsol": -1.575, "RPBE": -0.878}, {"member": "Al(111)", "r²SCAN+rVV10": -0.955, "PBEsol": -0.962, "RPBE": -0.42}], "agreement": {"margin": 0.02, "all methods": {"on_each_member's_sign": {"agree": 3, "disagree": 0}, "on_each_pair's_order": {"agree": 3, "disagree": 0}}, "PBEsol against r²SCAN+rVV10": {"on_each_member's_sign": {"agree": 3, "disagree": 0}, "on_each_pair's_order": {"agree": 3, "disagree": 0}, "mean_difference": 0.0153, "mean_absolute_difference_as_percent_of_the_mean_size": 1.5, "mean_absolute_difference_in_changes_between_members_as_percent_of_their_mean_size": 7.1}, "RPBE against r²SCAN+rVV10": {"on_each_member's_sign": {"agree": 3, "disagree": 0}, "on_each_pair's_order": {"agree": 3, "disagree": 0}, "mean_difference": 0.649, "mean_absolute_difference_as_percent_of_the_mean_size": 48.5, "mean_absolute_difference_in_changes_between_members_as_percent_of_their_mean_size": 30.6}}}]}